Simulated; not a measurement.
{"series": "O going under NiSi(111)", "what_changes": "the coverage", "about": "These values are gathered from the members' own records, and the series may have further members that aren't given here. A pair of members is compared in the methods that have both. The methods disagree on it if two put it in opposite orders, each by more than any stated margin, and it's otherwise too close to tell if one is within that margin. Signs are counted likewise. A percentage is null where the mean size is within the margin. Agreement between methods doesn't show that they're right.", "quantities": [{"quantity": "the shallow state's energy over that on the face, in eV", "methods_and_checks": ["Plane-wave PAW DFT in VASP 6.6.1, with its usual datasets at 450 eV. rev-vdW-DF2 made the structures, from the proposals of the learned potential PET-MAD. RPBE, BEEF-vdW and r²SCAN+rVV10 are single points on those, with all lengths scaled to each one's own lattice. The face is an ideal one, in a small cell with no other defect, and energies are electronic unless they say otherwise. The shallow zone is the first 2 to 3 Å under the face, and the deep one the next as many. The values are for one atom going under, while any others stay on the face. Our check against measurements, mostly quoted ones, had only lone atoms in pure metals, with no halogen and only two on a lattice site. It added the interstitials' zero-point energies. For the deepest H's energy against the enthalpy of solution in the bulk, in 14 cases (H), rev-vdW-DF2 was off by a mean 0.11 eV (24% of their mean size), and by 21% in the changes between them, which met our mark. The first figure is 42% in RPBE, 52% in BEEF-vdW and 23% in r²SCAN+rVV10. For the face's state against the deepest, beside the enthalpy of segregation, in 15 cases (C, S, Si and H), rev-vdW-DF2 was off by a mean 0.29 eV (23% of their mean size), and by 56% in the changes between them, which missed our mark. The first figure is 25% in RPBE, 25% in BEEF-vdW and 30% in r²SCAN+rVV10. Those on a lattice site were off by 0.70 eV (50%) and 0.75 eV (79%), against measurements that we had marked beforehand as weak. For the barriers against measured ones, most of which are of diffusion in the bulk and were set beside the inner hop's, in 15 cases (C, H, N and O), rev-vdW-DF2 was off by a mean 0.24 eV (18% of their mean size), and by 34% in the changes between them, which missed our mark. The first figure is 17% in RPBE, 19% in BEEF-vdW and 19% in r²SCAN+rVV10."], "members": [{"member": "1.3 on each nm²", "note": "The shallow state has one of the film's atoms 1.2 Å off its site, so its energy includes that rearrangement. The shallow state isn't the lowest that was found. A structure with one of the film's atoms moved by over 1.5 Å lies 1.08 eV lower, in rev-vdW-DF2 on the structures' mesh, and such structures weren't sought for themselves. The top before the shallow state is mainly a motion of other atoms than the one that goes in, so its prefactors are rough. The top before the deep state has a minimum on its inner side that lies 0.17 eV under that side's state, so the barrier from there is that much higher. The top before the deep state is mainly a motion of other atoms than the one that goes in, so its prefactors are rough.", "rev-vdW-DF2": 3.33, "RPBE": 3.54, "BEEF-vdW": 3.58, "r²SCAN+rVV10": 3.52}, {"member": "5.2 on each nm²", "note": "The layer has rebuilt the face, with one of the film's atoms 1.2 Å off its clean site. The film's sites are counted from that form, and other such forms may be lower. The top before the shallow state is mainly a motion of other atoms than the one that goes in, so its prefactors are rough. The top before the deep state may be too high, as another route couldn't be settled in DFT. Its proposed saddle didn't converge.", "rev-vdW-DF2": 1.52, "RPBE": 1.78, "BEEF-vdW": 1.68, "r²SCAN+rVV10": 1.75}, {"member": "10.4 on each nm²", "note": "The layer has rebuilt the face, with one of the film's atoms 1.9 Å off its clean site. The film's sites are counted from that form, and other such forms may be lower. The shallow state isn't the lowest that was found. A structure with a further guest on another site lies 0.31 eV lower, in rev-vdW-DF2 on the structures' mesh, and such structures weren't sought for themselves.", "rev-vdW-DF2": 0.66, "RPBE": 0.64, "BEEF-vdW": 0.58, "r²SCAN+rVV10": 0.63}], "agreement": {"margin": 0.05, "all methods": {"on_each_member's_sign": {"agree": 3, "disagree": 0}, "on_each_pair's_order": {"agree": 3, "disagree": 0}}, "RPBE against rev-vdW-DF2": {"on_each_member's_sign": {"agree": 3, "disagree": 0}, "on_each_pair's_order": {"agree": 3, "disagree": 0}, "mean_difference": 0.15, "mean_absolute_difference_as_percent_of_the_mean_size": 8.9, "mean_absolute_difference_in_changes_between_members_as_percent_of_their_mean_size": 10.5}, "BEEF-vdW against rev-vdW-DF2": {"on_each_member's_sign": {"agree": 3, "disagree": 0}, "on_each_pair's_order": {"agree": 3, "disagree": 0}, "mean_difference": 0.11, "mean_absolute_difference_as_percent_of_the_mean_size": 8.9, "mean_absolute_difference_in_changes_between_members_as_percent_of_their_mean_size": 12.4}, "r²SCAN+rVV10 against rev-vdW-DF2": {"on_each_member's_sign": {"agree": 3, "disagree": 0}, "on_each_pair's_order": {"agree": 3, "disagree": 0}, "mean_difference": 0.13, "mean_absolute_difference_as_percent_of_the_mean_size": 8.2, "mean_absolute_difference_in_changes_between_members_as_percent_of_their_mean_size": 9.7}}}, {"quantity": "the deep state's energy over that on the face, in eV", "methods_and_checks": ["Plane-wave PAW DFT in VASP 6.6.1, with its usual datasets at 450 eV. rev-vdW-DF2 made the structures, from the proposals of the learned potential PET-MAD. RPBE, BEEF-vdW and r²SCAN+rVV10 are single points on those, with all lengths scaled to each one's own lattice. The face is an ideal one, in a small cell with no other defect, and energies are electronic unless they say otherwise. The shallow zone is the first 2 to 3 Å under the face, and the deep one the next as many. The values are for one atom going under, while any others stay on the face. Our check against measurements, mostly quoted ones, had only lone atoms in pure metals, with no halogen and only two on a lattice site. It added the interstitials' zero-point energies. For the deepest H's energy against the enthalpy of solution in the bulk, in 14 cases (H), rev-vdW-DF2 was off by a mean 0.11 eV (24% of their mean size), and by 21% in the changes between them, which met our mark. The first figure is 42% in RPBE, 52% in BEEF-vdW and 23% in r²SCAN+rVV10. For the face's state against the deepest, beside the enthalpy of segregation, in 15 cases (C, S, Si and H), rev-vdW-DF2 was off by a mean 0.29 eV (23% of their mean size), and by 56% in the changes between them, which missed our mark. The first figure is 25% in RPBE, 25% in BEEF-vdW and 30% in r²SCAN+rVV10. Those on a lattice site were off by 0.70 eV (50%) and 0.75 eV (79%), against measurements that we had marked beforehand as weak. For the barriers against measured ones, most of which are of diffusion in the bulk and were set beside the inner hop's, in 15 cases (C, H, N and O), rev-vdW-DF2 was off by a mean 0.24 eV (18% of their mean size), and by 34% in the changes between them, which missed our mark. The first figure is 17% in RPBE, 19% in BEEF-vdW and 19% in r²SCAN+rVV10."], "members": [{"member": "1.3 on each nm²", "note": "The shallow state has one of the film's atoms 1.2 Å off its site, so its energy includes that rearrangement. The shallow state isn't the lowest that was found. A structure with one of the film's atoms moved by over 1.5 Å lies 1.08 eV lower, in rev-vdW-DF2 on the structures' mesh, and such structures weren't sought for themselves. The top before the shallow state is mainly a motion of other atoms than the one that goes in, so its prefactors are rough. The top before the deep state has a minimum on its inner side that lies 0.17 eV under that side's state, so the barrier from there is that much higher. The top before the deep state is mainly a motion of other atoms than the one that goes in, so its prefactors are rough.", "rev-vdW-DF2": 3.11, "RPBE": 3.29, "BEEF-vdW": 3.27, "r²SCAN+rVV10": 3.29}, {"member": "5.2 on each nm²", "note": "The layer has rebuilt the face, with one of the film's atoms 1.2 Å off its clean site. The film's sites are counted from that form, and other such forms may be lower. The top before the shallow state is mainly a motion of other atoms than the one that goes in, so its prefactors are rough. The top before the deep state may be too high, as another route couldn't be settled in DFT. Its proposed saddle didn't converge.", "rev-vdW-DF2": 2.34, "RPBE": 2.64, "BEEF-vdW": 2.57, "r²SCAN+rVV10": 2.75}, {"member": "10.4 on each nm²", "note": "The layer has rebuilt the face, with one of the film's atoms 1.9 Å off its clean site. The film's sites are counted from that form, and other such forms may be lower. The shallow state isn't the lowest that was found. A structure with a further guest on another site lies 0.31 eV lower, in rev-vdW-DF2 on the structures' mesh, and such structures weren't sought for themselves.", "rev-vdW-DF2": 2.43, "RPBE": 2.4, "BEEF-vdW": 2.44, "r²SCAN+rVV10": 2.66}], "agreement": {"margin": 0.05, "all methods": {"on_each_member's_sign": {"agree": 3, "disagree": 0}, "on_each_pair's_order": {"agree": 2, "disagree": 1}}, "RPBE against rev-vdW-DF2": {"on_each_member's_sign": {"agree": 3, "disagree": 0}, "on_each_pair's_order": {"agree": 2, "disagree": 1}, "mean_difference": 0.15, "mean_absolute_difference_as_percent_of_the_mean_size": 6.5, "mean_absolute_difference_in_changes_between_members_as_percent_of_their_mean_size": 42.9}, "BEEF-vdW against rev-vdW-DF2": {"on_each_member's_sign": {"agree": 3, "disagree": 0}, "on_each_pair's_order": {"agree": 2, "disagree": 1}, "mean_difference": 0.133, "mean_absolute_difference_as_percent_of_the_mean_size": 5.1, "mean_absolute_difference_in_changes_between_members_as_percent_of_their_mean_size": 28.6}, "r²SCAN+rVV10 against rev-vdW-DF2": {"on_each_member's_sign": {"agree": 3, "disagree": 0}, "on_each_pair's_order": {"agree": 2, "disagree": 1}, "mean_difference": 0.273, "mean_absolute_difference_as_percent_of_the_mean_size": 10.4, "mean_absolute_difference_in_changes_between_members_as_percent_of_their_mean_size": 29.9}}}, {"quantity": "the barrier from the face to the shallow state, in eV", "methods_and_checks": ["Plane-wave PAW DFT in VASP 6.6.1, with its usual datasets at 450 eV. rev-vdW-DF2 made the structures, from the proposals of the learned potential PET-MAD. RPBE, BEEF-vdW and r²SCAN+rVV10 are single points on those, with all lengths scaled to each one's own lattice. The face is an ideal one, in a small cell with no other defect, and energies are electronic unless they say otherwise. The shallow zone is the first 2 to 3 Å under the face, and the deep one the next as many. The values are for one atom going under, while any others stay on the face. Our check against measurements, mostly quoted ones, had only lone atoms in pure metals, with no halogen and only two on a lattice site. It added the interstitials' zero-point energies. For the deepest H's energy against the enthalpy of solution in the bulk, in 14 cases (H), rev-vdW-DF2 was off by a mean 0.11 eV (24% of their mean size), and by 21% in the changes between them, which met our mark. The first figure is 42% in RPBE, 52% in BEEF-vdW and 23% in r²SCAN+rVV10. For the face's state against the deepest, beside the enthalpy of segregation, in 15 cases (C, S, Si and H), rev-vdW-DF2 was off by a mean 0.29 eV (23% of their mean size), and by 56% in the changes between them, which missed our mark. The first figure is 25% in RPBE, 25% in BEEF-vdW and 30% in r²SCAN+rVV10. Those on a lattice site were off by 0.70 eV (50%) and 0.75 eV (79%), against measurements that we had marked beforehand as weak. For the barriers against measured ones, most of which are of diffusion in the bulk and were set beside the inner hop's, in 15 cases (C, H, N and O), rev-vdW-DF2 was off by a mean 0.24 eV (18% of their mean size), and by 34% in the changes between them, which missed our mark. The first figure is 17% in RPBE, 19% in BEEF-vdW and 19% in r²SCAN+rVV10."], "members": [{"member": "1.3 on each nm²", "note": "The shallow state has one of the film's atoms 1.2 Å off its site, so its energy includes that rearrangement. The shallow state isn't the lowest that was found. A structure with one of the film's atoms moved by over 1.5 Å lies 1.08 eV lower, in rev-vdW-DF2 on the structures' mesh, and such structures weren't sought for themselves. The top before the shallow state is mainly a motion of other atoms than the one that goes in, so its prefactors are rough. The top before the deep state has a minimum on its inner side that lies 0.17 eV under that side's state, so the barrier from there is that much higher. The top before the deep state is mainly a motion of other atoms than the one that goes in, so its prefactors are rough.", "rev-vdW-DF2": 3.53, "RPBE": 3.6, "BEEF-vdW": 3.66, "r²SCAN+rVV10": 3.72}, {"member": "5.2 on each nm²", "note": "The layer has rebuilt the face, with one of the film's atoms 1.2 Å off its clean site. The film's sites are counted from that form, and other such forms may be lower. The top before the shallow state is mainly a motion of other atoms than the one that goes in, so its prefactors are rough. The top before the deep state may be too high, as another route couldn't be settled in DFT. Its proposed saddle didn't converge.", "rev-vdW-DF2": 2.18, "RPBE": 2.28, "BEEF-vdW": 2.13, "r²SCAN+rVV10": 2.6}, {"member": "10.4 on each nm²", "note": "The layer has rebuilt the face, with one of the film's atoms 1.9 Å off its clean site. The film's sites are counted from that form, and other such forms may be lower. The shallow state isn't the lowest that was found. A structure with a further guest on another site lies 0.31 eV lower, in rev-vdW-DF2 on the structures' mesh, and such structures weren't sought for themselves.", "rev-vdW-DF2": 1.26, "RPBE": 1.22, "BEEF-vdW": 1.23, "r²SCAN+rVV10": 1.38}], "agreement": {"margin": 0.05, "all methods": {"on_each_member's_sign": {"agree": 3, "disagree": 0}, "on_each_pair's_order": {"agree": 3, "disagree": 0}}, "RPBE against rev-vdW-DF2": {"on_each_member's_sign": {"agree": 3, "disagree": 0}, "on_each_pair's_order": {"agree": 3, "disagree": 0}, "mean_difference": 0.0433, "mean_absolute_difference_as_percent_of_the_mean_size": 3.0, "mean_absolute_difference_in_changes_between_members_as_percent_of_their_mean_size": 6.2}, "BEEF-vdW against rev-vdW-DF2": {"on_each_member's_sign": {"agree": 3, "disagree": 0}, "on_each_pair's_order": {"agree": 3, "disagree": 0}, "mean_difference": 0.0167, "mean_absolute_difference_as_percent_of_the_mean_size": 3.0, "mean_absolute_difference_in_changes_between_members_as_percent_of_their_mean_size": 7.9}, "r²SCAN+rVV10 against rev-vdW-DF2": {"on_each_member's_sign": {"agree": 3, "disagree": 0}, "on_each_pair's_order": {"agree": 3, "disagree": 0}, "mean_difference": 0.243, "mean_absolute_difference_as_percent_of_the_mean_size": 10.5, "mean_absolute_difference_in_changes_between_members_as_percent_of_their_mean_size": 13.2}}}]}